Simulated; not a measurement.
{"formula": "Li2AgIn", "space_group": "F-43m", "property": "Bader charges", "method": {"name": "r²SCAN, with Bader's analysis of the density", "program": "our DFT code", "known_error": "In our tests on over 100 crystals, our DFT code's and VASP's mean charges of an element differed by 0.01 e in the median, and by about 0.3 e at most, in perchlorates, where our DFT code's match a calculation with all the electrons."}, "notes": ["A Bader charge is not an oxidation state: in a salt it's usually smaller, and in an alloy it also counts how the atoms share the space.", "Our own script averages the atoms' charges, and gives any maximum of the density on a bond between two like atoms of a non-metal or metalloid to those atoms.", "Electrons between the atoms, as in an electride, count as an atom's unless the density has a maximum there."], "structure": {"cell": {"a": 6.543}, "sites": [["Li", "4a", 0, 0, 0], ["Li", "4c", 0.25, 0.25, 0.25], ["Ag", "4b", 0.5, 0.5, 0.5], ["In", "4d", 0.75, 0.75, 0.75]], "relaxed_in": "r²SCAN", "starting_structure": "a measured one from the Crystallography Open Database"}, "values": {"mean_charges_e": {"Li": 0.85, "Ag": -1.1, "In": -0.61}, "mean_basin_volumes_Å3": {"Li": 3.9, "Ag": 30.5, "In": 31.8}}, "ground_state": {"method": "r²SCAN", "program": "our DFT code", "energy_above_hull_meV_per_atom": 0, "magnetic_order": "none"}, "run_times": {"this_property": ["Our DFT code, r²SCAN single point with Bader charges (4 atoms, 15×15×15 k-mesh): 8 s on 4 vCPUs (AMD EPYC)."]}}